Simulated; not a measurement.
{"formula": "LiZnNbO4", "space_group": "P4_322", "property": "the electronic and static permittivities, Born charges and optical vibrations at Γ", "method": {"name": "the dielectric response, starting from the crystal as relaxed in r²SCAN+D3", "program": "our DFT code", "run_in": "r²SCAN+D3", "as_run": ["Our DFT code calculated the response to a field and the vibrations at Γ by perturbation theory in r²SCAN+D3, for the relaxed crystal."], "by_quantity": ["birefringence: r²SCAN+D3, of the electrons alone, at long wavelengths; in size", "refractive index: r²SCAN+D3, of the electrons alone, at long wavelengths"], "in_general": "Perturbation theory gives the electronic permittivity and, except in most magnets, the Born charges. Where it can't take the ground state's functional, another stands in. Harmonic vibrations give the ions' part. Against measurements, r²SCAN's electronic permittivity was typically 5% off (HSE06's 2%), at worst 31% high or 66% low, and the top frequency 3%. Across 120 crystals, r²SCAN's static permittivity was typically 4% off below 20, and 21% above. Our DFT code gives the electrons' response and force constants. A repeat uses VASP. Our own scripts take slopes where runs give only forces or Berry phases, impose symmetry and sum rules, find the modes, and apply Gonze and Lee's formulas."}, "notes": ["Our DFT code calculated the response to a field and the vibrations at Γ by perturbation theory in r²SCAN+D3, for the relaxed crystal."], "structure": {"cell": {"a": 6.05, "c": 8.319}, "sites": [["Li", "4a", 0, 0.2155, 0], ["Zn", "4c", 0.2587, 0.2587, 0.625], ["Nb", "4b", 0.5, 0.2121, 0], ["O", "8d", 0.0157, 0.2619, 0.2521], ["O", "8d", 0.265, 0.4809, 0.0152]], "relaxed_in": "r²SCAN+D3", "starting_structure": "a measured one from the Crystallography Open Database"}, "values": {"electronic_permittivity": 4.23, "static_permittivity": 15.8, "refractive_index": 2.056, "birefringence": 0.043, "lowest_optical_vibration_at_Γ_in_cm⁻¹": 90, "highest_vibration_at_Γ_without_the_longitudinal_shift_in_cm⁻¹": 816, "highest_vibration_at_Γ_with_the_longitudinal_shift_in_cm⁻¹": 841}, "notes_on_the_results": {"notes": ["Electronic permittivity ε∞, with the ions held: 4.17 in the plane of a and b and 4.35 along c, with a mean of 4.23. Well below the gap and above the vibrations, the mean gives a refractive index of 2.056, and the birefringence is 0.043, with the higher index for a field along c.", "Born charges in e, as means over directions: Li +1.07 (principal values +0.82, +0.89 and +1.50), Zn +2.43 (principal values +2.17, +2.41 and +2.70), Nb +5.64 (principal values +4.87, +5.52 and +6.53), O1 −2.15 (principal values −3.62, −1.57 and −1.27), O2 −2.41 (principal values −3.50, −2.48 and −1.26).", "Static permittivity, with the ions free and the cell held: 14.0 in the plane of a and b and 19.3 along c, with a mean of 15.8. Of the 11.5 that the ions add to the mean, 1.34 comes from the vibration at 198 cm⁻¹ (kinetic energy 64% O and 33% Zn), 1.30 from that at 235 cm⁻¹ (47% O, 25% Zn and 22% Nb) and 1.22 from that at 337 cm⁻¹ (60% O, 17% Zn, 13% Nb and 10% Li). The lowest vibration that adds 0.1 or more is at 91 cm⁻¹ (62% Nb, 19% O and 10% Zn), and adds 0.11. The polar vibrations' mean frequency, weighted by what each adds and taken over inverse squares, is 230 cm⁻¹.", "Optical vibrations at Γ, without the longitudinal shift, run from 90 to 816 cm⁻¹, and number 81. The lowest one's kinetic energy is 60% Nb, 28% Zn and 11% O, and the highest one's 95% O. With the field that a long polar wave brings, the highest frequency in any direction is 841 cm⁻¹, and that vibration's kinetic energy is 86% O."]}, "run_times": {"this_calculation": ["Our DFT code, r²SCAN+D3 DFPT Γ-point phonons, permittivity and Born charges with their ground state (28 atoms, 36 k-points, further k-points of its own for the field's response): 92 s on 16 vCPUs (Intel Xeon)."]}}